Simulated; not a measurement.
{"formula": "SrPtAsO6", "space_group": "P312", "property": "magnetocrystalline anisotropy and orbital moments", "method": {"name": "r²SCAN with spin–orbit coupling, by second variation with a local stand-in for r²SCAN's exchange–correlation kernel in the spins' response", "program": "dft", "known_error": "On 20 ferromagnetic metals in our tests, given their measured structures and orders, it had the measured easy direction for 15 and the anisotropy constant within a factor of two for 10, but another order can reverse its sign."}, "notes": ["These values belong to the calculated collinear order, which may well not be the real one, and another order would have others.", "The finest k-mesh has 3,584 points, with 76 empty bands and a smearing of 0.1 eV.", "The remaining notes are on the crystal's structure and ground state.", "Without a U, r²SCAN can turn an insulating oxide or halide with moments into a metal.", "r²SCAN can give a metal moments that are too large, or that the real one lacks, and can choose the wrong order."], "caution": "The crystal's structure or ground state is in some doubt; see the notes after the results.", "values": {"anisotropy_constant_MJ_per_m3": null}, "structure": {"cell": {"a": 5.062, "c": 5.417}, "sites": [["Sr", "1a", 0, 0, 0], ["Pt", "1d", "1/3", "2/3", 0.5], ["As", "1f", "2/3", "1/3", 0.5], ["O", "6l", 0.3835, 0.0199, 0.3067]], "relaxed_in": "r²SCAN", "starting_structure": "a calculated one from the Alexandria database"}, "ground_state": {"method": "r²SCAN", "program": "dft", "energy_above_hull_meV_per_atom": 61, "magnetic_order": "ferromagnetic", "kind_of_order_is_decided_in_this_method": false}, "notes_on_the_results": {"notes": ["None of the figures below is given as a value, since it is an oxide or a halide that comes out as a metal, which is often false and then spoils the anisotropy.", "Spin–orbit coupling is added to the collinear state by second variation. In r²SCAN the spin moments within atomic spheres are Pt 0.27, O 0.10 μB. The net spin moment gives μ₀M = 0.10 T.", "The easy axis comes out as c. Spins at right angles to it, along [1 −1 0], cost 11.34 meV per magnetic atom more, so K = 15.11 MJ/m³, to within about 2.67 from the k-points and their smearing.", "Orbital moments within atomic spheres, in second variation, with the spins along c and then along [1 −1 0], and positive where parallel to the atom's spin: Pt 0.194 and 0.072; O −0.002 and 0.006 μB.", "The remaining notes are on the crystal's structure and ground state.", "The magnetic order is undecided, since the lowest states are too close to rank with confidence.", "The Pt ions lie on a symmetry axis and, by a rough count from the net moment, may have their d level partly filled. Uniform strains that split it led to no clearly lower state, but no run started from a Jahn–Teller distortion that alternates from ion to ion. So r²SCAN could have missed a gap that needs such a distortion, or an order of the orbitals or charges."]}, "run_times": {"this_property": ["r²SCAN single point with force-theorem magnetic anisotropy, 2 runs (9 atoms, 448 k-points, spin-polarised): 71 s and 85 s (3,584-point k-mesh for the non-self-consistent bands) on 16 vCPUs (AMD EPYC).", "pymatgen, Ewald sums of magnetic dipoles: 1 s on 4 vCPUs (Intel Xeon).", "Together these used 42 vCPU-minutes."]}}